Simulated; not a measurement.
{"subject": "SnO₂ with Cr on 4.17% of the Sn sites (1.1×10²¹ cm⁻³)", "series": ["Dopants on 4.17% of the Sn sites of SnO₂ (1.1×10²¹ cm⁻³)", "Cr on Sn in SnO₂"], "host": {"name": "SnO₂", "space_group": "P4_2/mnm", "conventional_vectors_ang": {"a": [4.759, 0.0, 0.0], "b": [0.0, 4.759, 0.0], "c": [0.0, 0.0, 3.201]}, "about": "Its lattice was relaxed beforehand in our DFT code, with r²SCAN.", "conduction_edge_at": "Γ", "valence_edge_at": "Γ"}, "cell": {"about": "One neutral dopant in a periodic cell with the undoped lattice, so the dopants form an ordered array, all of them substitutional, with no pairs, clusters or compensating defects. It doesn't show whether so much can be dissolved, or how much of it would be active in a real sample. In particular, one neutral dopant can't form a negative DX centre by taking another's electron.", "formula": "Sn23O48Cr", "nearest_dopants_apart_ang": 9.5, "vectors_ang": [[0.0, 9.519, 0.0], [-9.519, 0.0, 0.0], [4.759, 4.759, 9.603]]}, "structure": {"method": "r²SCAN in VASP 6.6.1 (our patched build), on a k-mesh of 3×3×3, through Γ, with our own optimiser. PBEsol first relaxed 6 starts with no symmetry in a cell of 72 atoms: the dopant on its site, with its neighbours moved out or in, with a bond broken in either of two ways, and shaken. r²SCAN then relaxed the lowest few there, each with the symmetry that it nearly had, and the best once more with no symmetry and a bond stretched. That search was repeated in a cell of 48 atoms, where free electrons cost more, and its best form, if new, was tried too. A form with less symmetry is taken only if it's lower by about 0.03 eV. In r²SCAN, a dopant whose valence differs from the replaced atom's began with a moment, and unless one is given lost it, or was lower without it. A hybrid's own relaxation, which wasn't run, might trap a carrier that this leaves free.", "known_error": "The search can miss a lower form for a dopant with two or more spare electrons. ", "site": "Sn site, beside 6 O", "point_group": "mmm", "keeps_the_site's_symmetry": true, "dopant's_move_ang": 0.0, "bonds_ang": ["O 1.939", "O 1.939", "O 1.961", "O 1.961", "O 1.961", "O 1.961"], "moment_bohr_magnetons": 2.0, "the_replaced_atom's_bonds_ang": ["O 2.058", "O 2.058", "O 2.067", "O 2.067", "O 2.067", "O 2.067"], "atoms_near_the_dopant_ang": ["Cr 0.000 0.000 0.000", "O 1.371 1.371 0.000", "O -1.371 -1.371 0.000", "O -0.893 0.893 1.501", "O -0.893 0.893 -1.501", "O 0.893 -0.893 1.501", "O 0.893 -0.893 -1.501", "Sn 0.000 0.000 -3.153", "Sn 0.000 0.000 3.154", "O -3.330 1.472 0.000", "O -1.472 3.330 0.000", "O 1.472 -3.330 0.000", "O 3.330 -1.472 0.000", "Sn 2.351 2.351 1.592", "Sn 2.351 2.351 -1.592", "Sn -2.351 -2.351 1.592", "Sn -2.351 -2.351 -1.592", "Sn -2.362 2.362 1.587", "Sn -2.362 2.362 -1.587", "Sn 2.362 -2.362 1.587", "Sn 2.362 -2.362 -1.587", "O 1.448 1.448 -3.202", "O -1.448 -1.448 3.202", "O -1.448 -1.448 -3.202", "O 1.448 1.448 3.202"]}, "lattice_strain": {"method": "r²SCAN in VASP 6.6.1 (our patched build): the doped cell's stress, less the undoped cell's and corrected for the plane waves' cutoff and the forces left on its atoms, over the host's stiffness. This is the strain that would free the cell, to first order, averaged over the dopant's orientations. It includes the free carriers' own effect. The bands below are at the undoped lattice, and the gap's further change is the undoped host's under this strain, in r²SCAN.", "known_error": "Against measured lattices, for 17 dopants in Si, Ge, diamond, GaAs, GaSb and two oxides, the median error in the strain over the dopants' density was 0.25 Å³, or 9%, with every sign right, which passed our check. In those oxides, Nb's in SrTiO₃ was 1% too large, and Sn's in In₂O₃ 37% too small. It has no layered host.", "mean_linear_strain_percent": -0.297, "by_axis_percent": {"across c": -0.303, "along c": -0.284}, "linear_strain_over_the_dopants'_density_ang3": -2.58, "gap's_further_change_eV": 0.103}, "bands": {"method": "Each method is a self-consistent run in VASP 6.6.1 (our patched build) on the structure above, with a Gaussian smearing of 0.08 eV and no spin–orbit coupling. Our own script unfolds its orbitals by projecting them on the host's Bloch states. A doped cell's band edge is where most of the weight of the host's edge state has gone, so the dopant's own states may lie in the gap beyond it. Where the dopant splits degenerate states, an edge or valley is the mean of those that fold onto one k-point of the cell. Changes are from the same cell with no dopant, and an edge's own shift is against the mean potential at the cores of the host's atoms beyond the dopant's neighbours. A share on an atom is that of the weight within all the atoms' spheres. Carriers count as free where over half of their orbital (or 35%, if that gives a whole number of them) lies on the host's few states nearest the edge, or nearly all on its nearest dozen, and the edge itself holds some. Two filled orbitals that share one such state evenly count as one. The plane waves reach 430 eV, with the PAW files Cr_sv_GW, O_GW and Sn_d. The structure and its strain were calculated with Cr_pv. Levels are from the doped cell's valence edge, and their ranges are over the k-points that were run. The dopant's own are the states with over a quarter of their weight on it, within the energies that were looked at.", "known_error": "Which of a dopant's carriers are bound, and its own levels, weren't checked against measurements, and one dopant in a cell can't be a mixture of charge states. Mo on 6.25% of In₂O₃'s In sites has no free electrons here in HSE06, though measured Mo-doped films have 2 to 5×10²⁰ cm⁻³. In our tests on F in ZnO and Al in Si, a cutoff of 620 eV with finer grids moved the meta-GGAs' change of gap, Fermi level and mass by at most 1%. For Al in 54 atoms of Si, a finer k-mesh moved HSE06's by 3%, 1% and under 1%. The array's shape matters. For 147 dopants in two shapes of cell, scaled to one concentration, r²SCAN's change of gap differed by a median of 0.012 eV (28% of it), and for one in ten by over 0.04 eV, or more than its own size. ", "HSE06, a screened hybrid": {"k_mesh": "2×2×2, shifted off Γ", "spin": "It was started with a moment, and the array's moments are all parallel. An edge's level is the two spins' mean.", "outcome": "It gives no free carriers.", "moment_bohr_magnetons": {"cell": 2.0, "in_the_dopant's_sphere": 1.97, "in_its_neighbours'": -0.15}, "undoped_gap_eV": 2.828, "gap_change_eV": 0.053, "conduction_edge": {"shift_eV": 0.115, "weight_kept_percent": 97, "on_the_dopant_percent": 0.4, "minority_spin_over_majority_eV": 0.007}, "valence_edge": {"shift_eV": 0.062, "weight_kept_percent": 97, "on_the_dopant_percent": 0.0, "minority_spin_over_majority_eV": -0.019}, "gap_between_the_cell's_filled_and_empty_bands_at_the_k_points_run_eV": 2.439, "conduction_band_at_the_level_that_one_electron_for_each_dopant_would_reach": {"slope_over_the_undoped_band's": 0.83, "with_only_the_seven_nearest_put_down_to_the_array": 0.83, "with_the_array's_own_slowing": 0.8, "weight_kept_percent": 85, "on_the_dopant_percent": 4.9, "mostly_in_its_shell": "d", "on_the_replaced_atom_when_undoped_percent": 2.3}, "impurity_bands_in_the_gap": [{"spin": "majority", "mean_eV": 2.46, "range_eV": [2.45, 2.48], "filled_percent": 0, "on_the_dopant_percent": 79, "on_its_neighbours_percent": 19, "can_hold_electrons": 1}], "dopant's_own_levels": [{"shell": "d", "lies": "in the valence band", "spin": "majority", "mean_eV": -0.24, "range_eV": [-0.25, -0.24], "filled_percent": 100, "on_the_dopant_percent": 35}, {"shell": "d", "lies": "in the gap", "spin": "majority", "mean_eV": 2.46, "range_eV": [2.45, 2.48], "filled_percent": 0, "on_the_dopant_percent": 79}, {"shell": "d", "lies": "in the conduction band", "spin": "minority", "mean_eV": 4.01, "range_eV": [3.99, 4.03], "filled_percent": 0, "on_the_dopant_percent": 80}, {"shell": "d", "lies": "in the conduction band", "spin": "majority", "mean_eV": 4.63, "range_eV": [4.39, 4.78], "filled_percent": 0, "on_the_dopant_percent": 57}, {"shell": "d", "lies": "in the conduction band", "spin": "minority", "mean_eV": 5.18, "range_eV": [4.57, 5.88], "filled_percent": 0, "on_the_dopant_percent": 60}], "energies_looked_at_eV": [-1.2, 6.4], "notes": ["The cell's own gap is narrower than that between these edges, since other states lie between them."]}, "r²SCAN, a meta-GGA": {"k_mesh": "4×4×4, shifted off Γ", "spin": "It was started with a moment, and the array's moments are all parallel. An edge's level is the two spins' mean.", "outcome": "It gives no free carriers.", "moment_bohr_magnetons": {"cell": 2.0, "in_the_dopant's_sphere": 1.96, "in_its_neighbours'": -0.14}, "undoped_gap_eV": 1.787, "gap_change_eV": 0.066, "conduction_edge": {"shift_eV": 0.115, "weight_kept_percent": 97, "on_the_dopant_percent": 0.5, "minority_spin_over_majority_eV": 0.008}, "valence_edge": {"shift_eV": 0.048, "weight_kept_percent": 97, "on_the_dopant_percent": 0.0, "minority_spin_over_majority_eV": -0.015}, "gap_between_the_cell's_filled_and_empty_bands_at_the_k_points_run_eV": 0.788, "conduction_band_at_the_level_that_one_electron_for_each_dopant_would_reach": {"slope_over_the_undoped_band's": 0.8, "with_only_the_seven_nearest_put_down_to_the_array": 0.8, "with_the_array's_own_slowing": 0.77, "weight_kept_percent": 82, "on_the_dopant_percent": 6.8, "mostly_in_its_shell": "d", "on_the_replaced_atom_when_undoped_percent": 2.2}, "impurity_bands_in_the_gap": [{"spin": "majority", "mean_eV": 0.29, "range_eV": [0.28, 0.31], "filled_percent": 100, "on_the_dopant_percent": 60, "on_its_neighbours_percent": 30, "can_hold_electrons": 1}, {"spin": "majority", "mean_eV": 1.12, "range_eV": [1.1, 1.13], "filled_percent": 0, "on_the_dopant_percent": 73, "on_its_neighbours_percent": 23, "can_hold_electrons": 1}], "dopant's_own_levels": [{"shell": "d", "lies": "in the valence band", "spin": "majority", "mean_eV": -0.36, "range_eV": [-0.4, -0.31], "filled_percent": 100, "on_the_dopant_percent": 58}, {"shell": "d", "lies": "in the gap", "spin": "majority", "mean_eV": 0.29, "range_eV": [0.28, 0.31], "filled_percent": 100, "on_the_dopant_percent": 60}, {"shell": "d", "lies": "in the gap", "spin": "majority", "mean_eV": 1.12, "range_eV": [1.1, 1.13], "filled_percent": 0, "on_the_dopant_percent": 73}, {"shell": "d", "lies": "in the conduction band", "spin": "minority", "mean_eV": 2.67, "range_eV": [2.66, 2.68], "filled_percent": 0, "on_the_dopant_percent": 85}, {"shell": "d", "lies": "in the conduction band", "spin": "minority", "mean_eV": 3.45, "range_eV": [3.14, 3.85], "filled_percent": 0, "on_the_dopant_percent": 73}, {"shell": "d", "lies": "in the conduction band", "spin": "majority", "mean_eV": 3.52, "range_eV": [3.22, 3.76], "filled_percent": 0, "on_the_dopant_percent": 55}, {"shell": "d", "lies": "in the conduction band", "spin": "minority", "mean_eV": 4.39, "range_eV": [4.13, 4.86], "filled_percent": 0, "on_the_dopant_percent": 49}], "energies_looked_at_eV": [-1.2, 5.4], "notes": ["The cell's own gap is narrower than that between these edges, since other states lie between them."]}, "TASK, a meta-GGA made for band gaps": {"k_mesh": "4×4×4, shifted off Γ", "spin": "It was started with a moment, and the array's moments are all parallel. An edge's level is the two spins' mean.", "outcome": "It gives no free carriers.", "moment_bohr_magnetons": {"cell": 2.0, "in_the_dopant's_sphere": 2.21, "in_its_neighbours'": -0.39}, "undoped_gap_eV": 2.653, "gap_change_eV": 0.052, "conduction_edge": {"shift_eV": 0.108, "weight_kept_percent": 95, "on_the_dopant_percent": 0.9, "minority_spin_over_majority_eV": 0.019}, "valence_edge": {"shift_eV": 0.055, "weight_kept_percent": 96, "on_the_dopant_percent": 0.1, "minority_spin_over_majority_eV": -0.042}, "gap_between_the_cell's_filled_and_empty_bands_at_the_k_points_run_eV": 0.397, "conduction_band_at_the_level_that_one_electron_for_each_dopant_would_reach": {"slope_over_the_undoped_band's": 0.96, "with_only_the_seven_nearest_put_down_to_the_array": 0.96, "with_the_array's_own_slowing": 0.93, "weight_kept_percent": 91, "on_the_dopant_percent": 3.7, "mostly_in_its_shell": "d", "on_the_replaced_atom_when_undoped_percent": 2.3}, "impurity_bands_in_the_gap": [{"spin": "majority", "mean_eV": 0.53, "range_eV": [0.51, 0.54], "filled_percent": 100, "on_the_dopant_percent": 64, "on_its_neighbours_percent": 27, "can_hold_electrons": 1}, {"spin": "majority", "mean_eV": 0.96, "range_eV": [0.94, 0.97], "filled_percent": 0, "on_the_dopant_percent": 70, "on_its_neighbours_percent": 26, "can_hold_electrons": 1}], "dopant's_own_levels": [{"shell": "d", "lies": "in the valence band", "spin": "majority", "mean_eV": -0.14, "range_eV": [-0.16, -0.11], "filled_percent": 100, "on_the_dopant_percent": 67}, {"shell": "d", "lies": "in the gap", "spin": "majority", "mean_eV": 0.53, "range_eV": [0.51, 0.54], "filled_percent": 100, "on_the_dopant_percent": 64}, {"shell": "d", "lies": "in the gap", "spin": "majority", "mean_eV": 0.96, "range_eV": [0.94, 0.97], "filled_percent": 0, "on_the_dopant_percent": 70}, {"shell": "d", "lies": "in the conduction band", "spin": "majority", "mean_eV": 3.43, "range_eV": [3.29, 3.54], "filled_percent": 0, "on_the_dopant_percent": 60}, {"shell": "d", "lies": "in the conduction band", "spin": "minority", "mean_eV": 3.57, "range_eV": [3.56, 3.57], "filled_percent": 0, "on_the_dopant_percent": 90}, {"shell": "d", "lies": "in the conduction band", "spin": "minority", "mean_eV": 4.25, "range_eV": [3.94, 4.59], "filled_percent": 0, "on_the_dopant_percent": 76}, {"shell": "d", "lies": "in the conduction band", "spin": "minority", "mean_eV": 5.21, "range_eV": [4.93, 5.72], "filled_percent": 0, "on_the_dopant_percent": 50}], "energies_looked_at_eV": [-1.2, 6.2], "notes": ["The cell's own gap is narrower than that between these edges, since other states lie between them."]}, "LAK, a meta-GGA made for gaps and bonding": {"k_mesh": "4×4×4, shifted off Γ", "spin": "It was started with a moment, and the array's moments are all parallel. An edge's level is the two spins' mean.", "outcome": "It gives no free carriers.", "moment_bohr_magnetons": {"cell": 2.0, "in_the_dopant's_sphere": 1.99, "in_its_neighbours'": -0.15}, "undoped_gap_eV": 2.197, "gap_change_eV": 0.051, "conduction_edge": {"shift_eV": 0.105, "weight_kept_percent": 97, "on_the_dopant_percent": 0.5, "minority_spin_over_majority_eV": 0.005}, "valence_edge": {"shift_eV": 0.053, "weight_kept_percent": 97, "on_the_dopant_percent": 0.0, "minority_spin_over_majority_eV": -0.017}, "gap_between_the_cell's_filled_and_empty_bands_at_the_k_points_run_eV": 0.918, "impurity_bands_in_the_gap": [{"spin": "majority", "mean_eV": 0.17, "range_eV": [0.16, 0.19], "filled_percent": 100, "on_the_dopant_percent": 57, "on_its_neighbours_percent": 33, "can_hold_electrons": 1}, {"spin": "majority", "mean_eV": 1.12, "range_eV": [1.11, 1.13], "filled_percent": 0, "on_the_dopant_percent": 74, "on_its_neighbours_percent": 22, "can_hold_electrons": 1}], "dopant's_own_levels": [{"shell": "d", "lies": "in the valence band", "spin": "majority", "mean_eV": -0.49, "range_eV": [-0.53, -0.43], "filled_percent": 100, "on_the_dopant_percent": 46}, {"shell": "d", "lies": "in the gap", "spin": "majority", "mean_eV": 0.17, "range_eV": [0.16, 0.18], "filled_percent": 100, "on_the_dopant_percent": 57}, {"shell": "d", "lies": "in the gap", "spin": "majority", "mean_eV": 1.12, "range_eV": [1.11, 1.13], "filled_percent": 0, "on_the_dopant_percent": 74}, {"shell": "d", "lies": "in the conduction band", "spin": "minority", "mean_eV": 2.86, "range_eV": [2.85, 2.87], "filled_percent": 0, "on_the_dopant_percent": 87}, {"shell": "d", "lies": "in the conduction band", "spin": "minority", "mean_eV": 3.36, "range_eV": [3.32, 3.38], "filled_percent": 0, "on_the_dopant_percent": 82}, {"shell": "d", "lies": "in the conduction band", "spin": "majority", "mean_eV": 3.62, "range_eV": [3.38, 3.85], "filled_percent": 0, "on_the_dopant_percent": 59}, {"shell": "d", "lies": "in the conduction band", "spin": "minority", "mean_eV": 3.75, "range_eV": [3.67, 3.83], "filled_percent": 0, "on_the_dopant_percent": 79}, {"shell": "d", "lies": "in the conduction band", "spin": "minority", "mean_eV": 4.71, "range_eV": [4.39, 5.2], "filled_percent": 0, "on_the_dopant_percent": 50}], "energies_looked_at_eV": [-1.2, 5.7], "notes": ["The cell's own gap is narrower than that between these edges, since other states lie between them."]}, "agreement": "The methods agree on the number of free carriers. At the undoped lattice the gap widens in HSE06, r²SCAN, TASK and LAK."}, "run_times": ["PBEsol relaxation of a doped cell in VASP, 6 runs (72 atoms): 442 to 1,649 s each on 16 vCPUs (AMD EPYC).", "r²SCAN relaxation of a doped cell in VASP, 6 runs (48 to 72 atoms): 1,449 to 5,097 s each on 32 vCPUs (AMD EPYC, Intel Xeon).", "PBEsol relaxation of a doped cell in VASP, 6 runs (48 atoms): 385 to 974 s each on 8 vCPUs (AMD EPYC).", "r²SCAN stress of the doped cell in VASP (72 atoms): 2,119 s on 32 vCPUs (Intel Xeon).", "r²SCAN stress of the undoped cell in VASP (72 atoms): 1,057 s on 32 vCPUs (AMD EPYC).", "r²SCAN bands of the doped cell in VASP (72 atoms): 1,472 s on 32 vCPUs (AMD EPYC).", "r²SCAN bands of the undoped cell in VASP (72 atoms): 1,164 s on 32 vCPUs (AMD EPYC).", "TASK bands of the doped cell in VASP (72 atoms): 1,855 s on 32 vCPUs (AMD EPYC).", "TASK bands of the undoped cell in VASP (72 atoms): 666 s on 32 vCPUs (AMD EPYC).", "LAK bands of the doped cell in VASP (72 atoms): 1,287 s on 32 vCPUs (AMD EPYC).", "LAK bands of the undoped cell in VASP (72 atoms): 1,071 s on 32 vCPUs (Intel Xeon).", "HSE06 bands of the doped cell in VASP (72 atoms): 14,530 s on 32 vCPUs (Intel Xeon).", "HSE06 bands of the undoped cell in VASP (72 atoms): 6,934 s on 32 vCPUs (AMD EPYC)."]}